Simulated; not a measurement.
{"formula": "Rb2BaGeBr6", "space_group": "P2_1/c", "property": "Bader charges", "method": {"name": "r²SCAN+rVV10, with Bader's analysis of the density", "program": "our DFT code", "known_error": "In our tests on over 100 crystals, our DFT code's and VASP's mean charges of an element differed by 0.01 e in the median, and by about 0.3 e at most, in perchlorates, where our DFT code's match a calculation with all the electrons."}, "notes": ["A Bader charge is not an oxidation state: in a salt it's usually smaller, and in an alloy it also counts how the atoms share the space.", "Our own script averages the atoms' charges, and gives any maximum of the density on a bond between two like atoms of a non-metal or metalloid to those atoms.", "The remaining notes are on the crystal's structure and ground state.", "The gap of a halide in r²SCAN+rVV10 is typically 25 to 35% too narrow, by our tests."], "structure": {"cell": {"a": 7.708, "b": 8.35, "c": 13.605, "beta": 123.47}, "sites": [["Rb", "4e", 0.2873, 0.0868, 0.7541], ["Ba", "2a", 0, 0, 0], ["Ge", "2d", 0.5, 0, 0.5], ["Br", "4e", 0.1564, 0.0287, 0.2681], ["Br", "4e", 0.2529, 0.676, 0.0539], ["Br", "4e", 0.3905, 0.2083, 0.0568]], "relaxed_in": "r²SCAN+rVV10", "starting_structure": "a calculated one from the Alexandria database"}, "values": {"mean_charges_e": {"Rb": 0.85, "Ba": 1.54, "Ge": 1.05, "Br": -0.72}, "mean_basin_volumes_Å3": {"Rb": 29.3, "Ba": 27.9, "Ge": 17.6, "Br": 43.0}}, "ground_state": {"method": "r²SCAN+rVV10", "program": "our DFT code", "energy_above_hull_meV_per_atom": 66, "magnetic_order": "none"}, "run_times": {"this_property": ["Our DFT code, r²SCAN+rVV10 single point with Bader charges (20 atoms, 60 k-points): 36 s on 16 vCPUs (Intel Xeon)."]}}